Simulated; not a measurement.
{"formula": "Pb2O(SO4)", "space_group": "C2/m", "property": "surface energy and band edges", "of": {"face": "(0 0 1)", "termination": "O, with S at 1.47 Å beneath it as cut"}, "method": {"name": "r²SCAN on a slab, with HSE06 for the band edges that are marked so", "program": "dft", "known_error": "In our tests on ten faces, ionisation energies were on average 0.4 eV off in HSE06 and 0.8 in r²SCAN, and up to 1.1 and 1.7 too low (MgO), and seven faces' affinities 0.3 and 0.4 eV off on average, and up to 0.9 and 1.2; the surface energy is untested."}, "notes": ["The band edges are the crystal's own, and leave out the face's states in the gap.", "The cut isn't flat, but goes round some atoms.", "The cut breaks 5.1 Pb–O (2.58 Å) bonds per nm², for the two new faces together.", "The slab is bare and stoichiometric. A learned potential (PET-OMat) chose its cut and starting positions, from which r²SCAN relaxed it, with its middle held. A reconstruction may have been missed.", "The remaining notes are on the crystal's structure and ground state.", "The gap in r²SCAN is typically 20 to 30% too narrow, by our tests.", "With spin–orbit coupling a gap in r²SCAN is usually too narrow, so it needn't be nearer the real one than the gap without."], "values": {"surface_energy_J_per_m2": 0.37, "ionisation_energy_eV": 7.49, "electron_affinity_eV": 3.88, "ionisation_energy_hse06_eV": 7.92, "electron_affinity_hse06_eV": 3.62, "gap_at_face_eV": 3.44, "filled_surface_states_above_valence_top_eV": 0.17, "tensile_surface_stress_averaged_over_directions_N_per_m": 0.4, "outer_atoms_move_out_from_slab_middle_A": {"O": -0.21}}, "structure": {"cell": {"a": 13.809, "b": 5.704, "c": 7.077, "beta": 115.48}, "sites": [["Pb", "4i", 0.0265, 0, 0.2723], ["Pb", "4i", 0.3538, 0, 0.8957], ["S", "4i", 0.3315, 0, 0.3418], ["O", "4g", 0, 0.2471, 0], ["O", "4i", 0.2146, 0, 0.2871], ["O", "4i", 0.3946, 0, 0.5722], ["O", "8j", 0.1429, 0.2882, 0.7504]], "relaxed_in": "r²SCAN", "starting_structure": "a measured one from the Crystallography Open Database", "slab": {"atoms": 48, "thickness_A": 19.2, "surface_cell": {"a": 5.7, "b": 7.47, "gamma": 67.6}}}, "ground_state": {"method": "r²SCAN", "program": "dft", "energy_above_hull_meV_per_atom": 0, "magnetic_order": "none"}, "notes_on_the_results": {"notes": ["The values leave out spin–orbit coupling, which takes the crystal's gap from 3.61 to 3.45 eV, and can move both band edges."]}, "run_times": {"this_property": ["The learned potential PET-OMat, first guess at the structure, which DFT may not use (16 atoms): 9 s on 4 vCPUs (Intel Xeon).", "The learned potential PET-OMat, screening and relaxations of candidate slabs, 3 runs (at most 128 atoms): from 2.8 min (1 face) to 20 min (14 faces) on 16 vCPUs (AMD EPYC), summing to 28 min.", "r²SCAN relaxation in a fixed cell, 6 runs (cell with vacuum): from 18 s (32 atoms, 9 k-points, 6 steps) to 2.0 min (144 atoms, 4 k-points, 9 steps) on 16 vCPUs (AMD EPYC), summing to 5.6 min.", "r²SCAN single point, 6 runs (cell with vacuum): from 13 s (32 atoms, 16 k-points) to 1.8 min (144 atoms, 6 k-points) on 16 vCPUs (AMD EPYC), summing to 3.6 min.", "r²SCAN single point, 5 runs: from 12 s (16 atoms, 45 k-points) to 28 s (32 atoms, 9 k-points, cell with vacuum) on 4 vCPUs (AMD EPYC), summing to 88 s.", "r²SCAN single point with band energies, 3 runs (cell with vacuum): from 29 s (48 atoms, 9 k-points, bands at 20 k-points) to 3.2 min (144 atoms, 6 k-points, bands at 14 k-points) on 16 vCPUs (AMD EPYC), summing to 4.3 min.", "r²SCAN single point with band energies, 2 runs (16 atoms, bands at 1 k-point): 6 s (30 k-points) and 6 s (36 k-points) on 4 vCPUs (AMD EPYC).", "HSE06 single point with band energies (16 atoms, 30 k-points, bands at 2 k-points): 18 s on 16 vCPUs (AMD EPYC).", "HSE06 single point, 2 runs (32 atoms, cell with vacuum): 34 s (4 k-points) and 43 s (9 k-points) on 16 vCPUs (AMD EPYC).", "Together these used 12 vCPU-hours.", "These runs were for 3 cuts of its faces together."]}}